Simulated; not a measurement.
{"formula": "BaVO(H2PO4)(PO4)·H2O", "space_group": "P2_1/c", "property": "magnetic ground state among collinear orders", "method": {"name": "r²SCAN+U (U = 1 eV on V)", "program": "dft", "known_error": "On oxides and halides with a U in our tests, it told rightly whether a magnet has a net moment or is an antiferromagnet in 158 of 184, missed measured ordered moments by 0.3 μB on average, and gave an order to 10 of 11 that really have none. Its competing phases and elements may have used any of our builds. Put on one zero, their energies agreed within 0.13 meV per atom in nine of ten, but about one magnetic run in fifty ended in another state."}, "notes": ["The moments are spins alone, and a site's is that within a sphere whose radius is about 0.4 of its atom's shortest bond.", "A label such as O2 counts that element's sites, in the structure's order.", "A U can give moments to a compound with one d electron that really has none, as it does the metal SrVO₃, and VO₂, whose ions really pair."], "caution": "Some of these results are doubtful; see the notes after them.", "structure": {"cell": {"a": 10.879, "b": 6.415, "c": 13.975, "beta": 127.23}, "sites": [["Ba", "4e", 0.2058, 0.1393, 0.0525], ["V", "4e", 0.1855, 0.0167, 0.3175], ["H", "4e", 0.0698, 0.6651, 0.9506], ["H", "4e", 0.1408, 0.6432, 0.0859], ["H", "4e", 0.3614, 0.6603, 0.4727], ["H", "4e", 0.38, 0.5833, 0.2262], ["P", "4e", 0.1595, 0.5026, 0.2632], ["P", "4e", 0.4622, 0.6182, 0.1148], ["O", "4e", 0.0172, 0.0127, 0.337], ["O", "4e", 0.0737, 0.0114, 0.1729], ["O", "4e", 0.0881, 0.743, 0.0186], ["O", "4e", 0.2005, 0.1785, 0.8503], ["O", "4e", 0.2166, 0.7014, 0.3416], ["O", "4e", 0.2345, 0.0256, 0.7], ["O", "4e", 0.3276, 0.0153, 0.52], ["O", "4e", 0.3815, 0.0323, 0.3374], ["O", "4e", 0.4379, 0.6542, 0.5633], ["O", "4e", 0.4675, 0.6479, 0.2293]], "relaxed_in": "r²SCAN+U (U = 1 eV on V)", "starting_structure": "a calculated one from the Materials Project"}, "values": {"magnetic_order": "ferromagnetic", "kind_of_order_is_decided_in_this_method": false, "net_moment_μB_per_formula_unit": 1.0, "magnetisation_T": 0.06, "site_moments_μB": {"V": 0.72, "O2": -0.12}, "list_of_orders": [{"order": "parallel spins", "energy_meV_per_magnetic_atom": 0}, {"order": "spins opposed in none of the V–V pairs at 4.58 Å, none at 5.54 Å and all at 7.19 Å", "energy_meV_per_magnetic_atom": 0.0}, {"order": "spins opposed in none of the V–V pairs at 4.58 Å, all at 5.54 Å and none at 7.19 Å", "energy_meV_per_magnetic_atom": 0.1}, {"order": "spins opposed in none of the V–V pairs at 4.58 Å, all at 5.54 Å and all at 7.19 Å", "energy_meV_per_magnetic_atom": 0.1}, {"order": "spins opposed in all of the V–V pairs at 4.58 Å, none at 5.54 Å and all at 7.19 Å", "energy_meV_per_magnetic_atom": 1.0}]}, "ground_state": {"method": "r²SCAN+U", "program": "dft", "energy_above_hull_meV_per_atom": 0}, "notes_on_the_results": {"notes": ["By their coarse meshes of k-points, the list's energies can be several meV off.", "The magnetic order is undecided, since the lowest states are too close to rank with confidence. One of them has opposed spins and no net moment, and the values are for another.", "This is the lowest state found from 16 collinear starts. The list's distances and energies, per V, are from rougher runs with fewer k-points, on the structure relaxed from parallel spins. In the rougher runs, an opposed order at +0.3 meV per V has a gap in r²SCAN+U that is 0.11 eV wider than parallel spins'. The list leaves out further states, from +0.3 up.", "The electrons with a U may settle in several states, and this is the lowest that a search found in this cell."]}}